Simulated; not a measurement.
{"formula": "V4W5", "space_group": "C2/m", "property": "orbital make-up of the electronic states", "method": {"name": "r²SCAN, with Löwdin's projections of the states", "program": "our DFT code", "known_error": "In our tests on 61 crystals, our DFT code and VASP agreed within 0.05 eV on a centre and 1 point on a share nine times in ten, but another choice of orbitals often changes a share by 10 to 60% of itself, and typically moves a centre by 0.1 eV, or by 0.3 for an early metal's d and 0.7 for a metal's p."}, "notes": ["Our DFT code projects the states on free atoms' orbitals, made orthogonal by Löwdin's method, and our own script averages over energy, so counts and shares are approximate.", "A shell's centre is the mean energy of the middle 80% of its filled states, over all its element's atoms, and its marks are the means around their 10% and 90% points. Its count includes its share of the bonds, so a formally empty shell has one too.", "Energies are from the Fermi level, and states are counted down to −17 eV. A shell may have gaps between its marks, so its centre is a mean and needn't be a level. Weight in a distant band can pull a mark far out, and the centre too.", "Densities of states are of both spins, and are converged to about 5%, except beside narrow peaks and in dips. Those at the Fermi level are averaged over about 0.1 eV, so beside a steep edge they take in its tail.", "The rest of the states lies in shells that aren't named, such as most elements' outer s, or in no orbital, as between the atoms. Most metals' empty p shells aren't projected on, so their neighbours' counts and shares take in part of that weight.", "These states are calculated without spin–orbit coupling, which would split W 5d."], "values": {"filled_shells": {"V 3d": {"electrons_per_atom": 3.9, "centre_eV": -1.58, "lower_mark_eV": -3.8, "upper_mark_eV": -0.3}, "W 5d": {"electrons_per_atom": 5.0, "centre_eV": -2.37, "lower_mark_eV": -4.3, "upper_mark_eV": -0.7}}, "states_at_the_fermi_level_per_eV_per_atom": 0.68, "mean_states_per_eV_per_atom_in_ranges_from_the_fermi_level": {"−1.5 to 0 eV": 1.32, "−0.3 to 0 eV": 0.92, "0 to 0.3 eV": 0.51, "0 to 1.5 eV": 0.51}, "shares_at_the_fermi_level_percent": {"V 3d": 54, "W 5d": 30, "the rest": 17}, "states_at_the_fermi_level_per_eV_per_atom_of_its_element": {"V 3d": 0.82, "W 5d": 0.36}}, "structure": {"cell": {"a": 9.308, "b": 4.338, "c": 8.013, "beta": 125.39}, "sites": [["V", "4i", 0.002, 0, 0.335], ["V", "4i", 0.3334, 0, 0.7765], ["W", "2a", 0, 0, 0], ["W", "4i", 0.3334, 0, 0.4454], ["W", "4i", 0.3342, 0, 0.112]], "relaxed_in": "r²SCAN", "starting_structure": "a calculated one from the Open Quantum Materials Database"}, "ground_state": {"method": "r²SCAN", "program": "our DFT code", "energy_above_hull_meV_per_atom": 0, "magnetic_order": "none"}, "notes_on_the_results": {"notes": ["Within 1.5 eV of the Fermi level the density of states, per eV and atom and averaged over about 0.1 eV, is highest (1.75) at −0.80 eV. It stays above half of that from −2.53 to −0.12 eV. Within 1.5 eV of the Fermi level it is lowest (0.40) at +0.60 eV."]}, "run_times": {"this_property": ["Our DFT code, r²SCAN single point with density of states (9 atoms, 10×10×10 k-mesh, 17×17×17 k-mesh for the density of states): 73 s on 16 vCPUs (AMD EPYC)."]}}